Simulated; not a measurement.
{"formula": "Ba3Pd2Zn3", "space_group": "Cmcm", "property": "plasma frequency and Fermi velocity", "method": {"name": "r²SCAN", "program": "The DFT code and BoltzTraP2 26.3.1", "known_error": "In our tests on 28 metals, its plasma frequencies missed the measured ones by 13% in the median and were mostly too high, most of all in the magnets Fe and FeSn, at 1.7 and 2.6 times the measured."}, "notes": ["BoltzTraP2 interpolated the bands from 612 irreducible k-points. The sums over the Fermi surface are at 300 K, without spin–orbit coupling. The plasma frequency is Drude's, unscreened. All electrons are taken to have one mean free path λ, which isn't calculated. Correlations that make electrons heavier are left out."], "structure": {"cell": {"a": 4.453, "b": 11.946, "c": 16.611}, "sites": [["Ba", "4c", 0, 0.1458, 0.25], ["Ba", "8f", 0, 0.4388, 0.1022], ["Pd", "8f", 0, 0.269, 0.6091], ["Zn", "4c", 0, 0.8427, 0.25], ["Zn", "8f", 0, 0.1764, 0.0357]], "relaxed_in": "r²SCAN", "starting_structure": "a calculated one from the Alexandria database"}, "values": {"plasma_frequency_eV": 2.49, "rms_fermi_velocity_1e5_m_per_s": 3.48, "resistivity_times_mean_free_path_1e-16_ohm_m2": 30.1, "lowest_plasma_frequency_eV": 1.81, "highest_plasma_frequency_eV": 3.01, "resistivity_times_mean_free_path_along_best_axis_1e-16_ohm_m2": 21.8, "resistivity_times_mean_free_path_along_worst_axis_1e-16_ohm_m2": 49.5}, "ground_state": {"method": "r²SCAN", "program": "dft", "energy_above_hull_meV_per_atom": 22, "magnetic_order": "none"}, "notes_on_the_results": {"notes": ["The plasma frequency is 3.01 eV along a, 2.50 along c and 1.81 along b, with a root mean square of 2.49. On their own k-mesh, these sums have 0.54 states per eV and atom at the Fermi level.", "The resistivity times λ is 21.8 × 10⁻¹⁶ Ω m² along a, 29.8 along c and 49.5 along b, with a harmonic mean of 30.1."]}, "run_times": {"this_property": ["r²SCAN single point with band energies, 7 runs (16 atoms, 120 k-points): from 20 s (bands at 50 k-points) to 64 s (bands at 612 k-points) on 16 vCPUs (AMD EPYC), summing to 4.7 min.", "BoltzTraP2, band interpolation and Boltzmann transport, 4 runs (16 atoms, 10 bands): from 2 s (50 irreducible k-points) to 4 s (612 irreducible k-points) on 4 vCPUs (AMD EPYC), summing to 12 s.", "Together these used 75 vCPU-minutes."]}}